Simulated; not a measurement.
{"formula": "Hf3Pd2Si4", "space_group": "C2/m", "property": "orbital make-up of the electronic states", "method": {"name": "r²SCAN, with Löwdin's projections of the states", "program": "our DFT code", "known_error": "In our tests on 61 crystals, our DFT code and VASP agreed within 0.05 eV on a centre and 1 point on a share nine times in ten, but another choice of orbitals often changes a share by 10 to 60% of itself, and typically moves a centre by 0.1 eV, or by 0.3 for an early metal's d and 0.7 for a metal's p."}, "notes": ["Our DFT code projects the states on free atoms' orbitals, made orthogonal by Löwdin's method, and our own script averages over energy, so counts and shares are approximate.", "A shell's centre is the mean energy of the middle 80% of its filled states, over all its element's atoms, and its marks are the means around their 10% and 90% points. Its count includes its share of the bonds, so a formally empty shell has one too.", "Energies are from the Fermi level, and states are counted down to −12 eV, or −17 for Hf 5d and Si 3p. A shell may have gaps between its marks, so its centre is a mean and needn't be a level. Weight in a distant band can pull a mark far out, and the centre too.", "Densities of states are of both spins, and are converged to about 5%, except beside narrow peaks and in dips. Those at the Fermi level are averaged over about 0.1 eV, so beside a steep edge they take in its tail.", "The rest of the states lies in shells that aren't named, such as most elements' outer s, or in no orbital, as between the atoms. Most metals' empty p shells aren't projected on, so their neighbours' counts and shares take in part of that weight.", "These states are calculated without spin–orbit coupling, which would split Hf 5d."], "structure": {"cell": {"a": 10.049, "b": 3.968, "c": 7.828, "beta": 110.95}, "sites": [["Hf", "2a", 0, 0, 0], ["Hf", "4i", 0.3734, 0, 0.3031], ["Pd", "4i", 0.3318, 0, 0.6719], ["Si", "4i", 0.0823, 0, 0.4194], ["Si", "4i", 0.2785, 0, 0.9379]], "relaxed_in": "r²SCAN", "starting_structure": "a calculated one from the Alexandria database"}, "values": {"filled_shells": {"Hf 5d": {"electrons_per_atom": 3.2, "centre_eV": -2.85, "lower_mark_eV": -7.7, "upper_mark_eV": -0.5}, "Pd 4d": {"electrons_per_atom": 9.2, "centre_eV": -4.61, "lower_mark_eV": -6.3, "upper_mark_eV": -2.3}, "Si 3p": {"electrons_per_atom": 2.9, "centre_eV": -4.28, "lower_mark_eV": -7.9, "upper_mark_eV": -1.3}}, "states_at_the_fermi_level_per_eV_per_atom": 0.35, "mean_states_per_eV_per_atom_in_ranges_from_the_fermi_level": {"−1.5 to 0 eV": 0.44, "−0.3 to 0 eV": 0.33, "0 to 0.3 eV": 0.34, "0 to 1.5 eV": 0.38}, "shares_at_the_fermi_level_percent": {"Hf 5d": 66, "Si 3p": 14, "Pd 4d": 10, "the rest": 10}, "states_at_the_fermi_level_per_eV_per_atom_of_its_element": {"Hf 5d": 0.7, "Pd 4d": 0.16, "Si 3p": 0.11}}, "ground_state": {"method": "r²SCAN", "program": "our DFT code", "energy_above_hull_meV_per_atom": 91, "magnetic_order": "none"}, "notes_on_the_results": {"notes": ["Within 1.5 eV of the Fermi level the density of states, per eV and atom and averaged over about 0.1 eV, is highest (0.62) at the lower end of that range. Within 1.5 eV of the Fermi level it is lowest (0.23) at +0.65 eV."]}, "run_times": {"this_property": ["Our DFT code, r²SCAN single point with density of states (9 atoms, 500 k-points, 2,916-point k-mesh for the density of states): 85 s on 16 vCPUs (Intel Xeon)."]}}